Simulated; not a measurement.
{"formula": "C7H9CoNO7", "space_group": "P-1", "property": "band gap and magnetic moments under pressure", "method": {"name": "r²SCAN+U+rVV10 (U = 2.3 eV on Co), from cells of slightly less and more volume with the shape and atoms relaxed, at 0 K", "program": "dft", "known_error": "In our tests of r²SCAN on nine mostly stiff crystals without moments, the gap's dE/d ln V was on average 1.0 eV from the measured one and its dE/dP 7 meV per GPa, though a soft crystal's error per GPa can be many times that, and those tests say nothing of a magnet's slopes."}, "notes": ["Its molecules, chains or layers are only weakly bound to one another, so the modulus, and any slope per GPa, is rough.", "The remaining notes are on the crystal's structure and ground state.", "In our tests on oxides, the gap in r²SCAN with a U missed measured ones by 0.5 eV on average, and was about as often too wide as too narrow.", "r²SCAN+U+rVV10 can choose the wrong magnetic order, or give one to a crystal that really has none."], "caution": "The crystal's structure or ground state is in some doubt; see the notes after the results.", "values": {"gap_slope_with_pressure_meV_per_GPa": -87.2, "gap_slope_with_log_volume_eV": 3.08, "least_direct_gap_slope_with_log_volume_eV": 3.27, "log_moment_slope_with_log_volume": -0.03, "hydrostatic_bulk_modulus_GPa": 35.3}, "structure": {"cell": {"a": 7.023, "b": 7.882, "c": 8.906, "alpha": 75.78, "beta": 67.14, "gamma": 76.16}, "sites": [["N", "2i", 0.2193, 0.042, 0.2123], ["H", "2i", -0.0006, 0.8051, 0.4698], ["H", "2i", 0.121, 0.5458, 0.1181], ["H", "2i", 0.1233, 0.9033, 0.092], ["H", "2i", 0.1782, 0.6438, 0.4854], ["H", "2i", 0.2293, 0.4493, 0.2528], ["H", "2i", 0.2969, 0.3455, 0.4948], ["H", "2i", 0.3511, 0.1668, 0.317], ["H", "2i", 0.4326, 0.6647, 0.0574], ["H", "2i", 0.4746, 0.4492, 0.3556], ["Co", "2i", 0.0231, 0.7407, 0.7798], ["C", "2i", 0.2354, 0.357, 0.8503], ["C", "2i", 0.2435, 0.9045, 0.1394], ["C", "2i", 0.2811, 0.0385, 0.706], ["C", "2i", 0.3702, 0.0519, 0.2638], ["C", "2i", 0.415, 0.7708, 0.1215], ["C", "2i", 0.4292, 0.2198, 0.8223], ["C", "2i", 0.4505, 0.0738, 0.7517], ["O", "2i", 0.0645, 0.3065, 0.9467], ["O", "2i", 0.0977, 0.7529, 0.5287], ["O", "2i", 0.1951, 0.1616, 0.6223], ["O", "2i", 0.1927, 0.4324, 0.1619], ["O", "2i", 0.24, 0.883, 0.7608], ["O", "2i", 0.2579, 0.5129, 0.7759], ["O", "2i", 0.323, 0.4512, 0.4078]], "relaxed_in": "r²SCAN+U+rVV10 (U = 2.3 eV on Co)", "starting_structure": "a measured one from the Crystallography Open Database"}, "ground_state": {"method": "r²SCAN+U+rVV10", "program": "dft", "energy_above_hull_meV_per_atom": 128, "band_gap_eV": 2.97, "magnetic_order": "ferromagnetic", "kind_of_order_is_decided_in_this_method": false}, "notes_on_the_results": {"notes": ["With 2% less and more volume (steps of 0.02 in ln V), and the shape and atoms relaxed, in the same magnetic order, the pressure changes by +0.75 and −0.67 GPa, which is a bulk modulus of 35.3 GPa. Each 1% of volume changes a by 0.25%, b by 0.17% and c by 0.52%, and the angles too.", "The r²SCAN+U+rVV10 gap changes by −64 meV when squeezed and by +60 meV when stretched, so dE/d ln V is 3.08 eV and dE/dP is −87.2 meV per GPa.", "The least direct gap changes by −67 meV when squeezed and by +64 meV when stretched, so its dE/d ln V is 3.27 eV and its dE/dP is −92.5 meV per GPa.", "The integral of the spin density's size, which is 0.12 μB per atom, changes by +0.06% when squeezed and by −0.05% when stretched, so d ln m/d ln V is −0.03. The net moment doesn't change.", "The remaining notes are on the crystal's structure and ground state.", "The magnetic order is undecided, since the lowest states are too close to rank with confidence.", "The gap depends on the order: in r²SCAN+U+rVV10 and on the same k-points, another state, with opposed spins and no net moment, has a gap that is 0.11 eV wider."]}, "run_times": {"this_property": ["r²SCAN+U+rVV10 relaxation in a fixed cell, 9 runs (50 atoms, 96 k-points, spin-polarised): from 78 s (1 step) to 6.6 min (8 steps) on 16 vCPUs (Intel Xeon), summing to 39 min.", "r²SCAN+U+rVV10 single point with band energies, 3 runs (50 atoms, 96 k-points, spin-polarised): from 44 s (bands at 48 k-points) to 84 s (bands at 52 k-points) on 16 vCPUs, summing to 3.3 min.", "Together these used 11 vCPU-hours."]}}